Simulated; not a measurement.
{"formula": "PtF4", "space_group": "Fdd2", "property": "dielectric response", "method": {"name": "r²SCAN perturbation theory, at 0 K", "program": "dft", "known_error": "In our tests against measurements, in r²SCAN, electronic permittivities under 5, in transition metals' compounds, were typically 10% off (4 crystals), and static ones under 20 were 4% off (85, mostly measured at room temperature)."}, "notes": ["The indices and the reflectance, at normal incidence, hold well below the gap and above the vibrations, and the polarisability is by Clausius and Mossotti's relation. A single permittivity is a mean over directions, and the single index and the reflectance follow from the mean electronic permittivity. The principal indices are listed lowest first, and the birefringence is their spread.", "Tensors have x along a and y in the plane of a and b, and a Born tensor is that of the atom at its site's listed position, with a row for each direction of the field. An element's sites are numbered in the structure's order.", "The listed frequencies are harmonic, at Γ and transverse, with each degenerate set given once. Stability away from Γ wasn't calculated.", "The static permittivity is for a cell that keeps its shape, so it leaves out any part from a piezoelectric strain.", "The values leave out spin–orbit coupling.", "The remaining notes are on the crystal's structure and ground state.", "In our tests on compounds of Rh, Ir, Pd, Pt or Au with oxygen or a halogen, the gap in r²SCAN was typically 30 to 50% narrower than HSE06's, which may itself be too wide.", "With spin–orbit coupling a gap in r²SCAN is usually too narrow, so it needn't be nearer the real one than the gap without."], "values": {"static_permittivity": 4.45, "electronic_permittivity": 3.62, "ionic_permittivity": 0.83, "refractive_index": 1.9, "principal_refractive_indices": [1.723, 1.985, 1.985], "birefringence": 0.262, "reflectance_below_the_gap": 0.097, "electronic_polarisability_Å3_per_formula_unit": 7.08, "static_permittivity_tensor": [[4.94, 0, 0], [0, 4.99, 0], [0, 0, 3.43]], "electronic_permittivity_tensor": [[3.94, 0, 0], [0, 3.94, 0], [0, 0, 2.97]], "born_charges_e": [{"site": "Pt", "mean": 3.05, "tensor": [[3.36, -0.51, 0], [-0.08, 3.34, 0], [0, 0, 2.44]]}, {"site": "F1", "mean": -0.65, "tensor": [[-0.66, -0.19, 0.47], [-0.28, -0.56, 0.43], [0.31, 0.2, -0.73]]}, {"site": "F2", "mean": -0.87, "tensor": [[-1.02, -0.9, -0.5], [-0.83, -1.12, -0.48], [-0.25, -0.2, -0.49]]}], "infrared_active_frequencies_cm-1": [81, 122, 131, 142, 144, 173, 207, 228, 253, 257, 271, 378, 389, 446, 546, 547, 565, 665, 666, 670], "permittivity_that_each_adds": [0.0, 0.01, 0.0, 0.03, 0.03, 0.06, 0.0, 0.0, 0.0, 0.03, 0.02, 0.02, 0.01, 0.02, 0.23, 0.24, 0.02, 0.03, 0.04, 0.05], "other_optical_frequencies_cm-1": [137, 201, 232, 261, 416, 565, 653], "highest_polar_longitudinal_frequency_cm-1": 688}, "structure": {"cell": {"a": 9.288, "b": 9.568, "c": 5.732}, "sites": [["Pt", "8a", 0, 0, 0], ["F", "16b", 0.1181, 0.0857, 0.7766], ["F", "16b", 0.12, 0.0878, 0.2602]], "relaxed_in": "r²SCAN", "starting_structure": "a measured one from the Crystallography Open Database"}, "ground_state": {"method": "r²SCAN", "program": "dft", "energy_above_hull_meV_per_atom": 0, "magnetic_order": "none"}, "notes_on_the_results": {"notes": ["Of the 0.83 that the ions add to the mean permittivity, 0.24 comes from the vibration at 547 cm⁻¹ (kinetic energy 87% F and 13% Pt) and 0.23 from that at 546 cm⁻¹ (89% F and 11% Pt). The polar vibrations' mean frequency, weighted by what each adds and taken over inverse squares, is 359 cm⁻¹. That leaves out those under 144 cm⁻¹, which together add only 0.04.", "The lowest optical vibration's kinetic energy is 100% F, and the highest one's 90% F."]}, "run_times": {"this_property": ["r²SCAN DFPT Γ-point phonons, permittivity and Born charges with their ground state (10 atoms, 5×5×5 k-mesh, 6×6×6 k-mesh for the field's response in a reduced basis): 3.2 min on 16 vCPUs (AMD EPYC)."]}}